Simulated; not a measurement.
{"formula": "Pd9Au2Zn", "space_group": "P4/mmm", "property": "electric field gradients and quadrupole couplings", "method": {"name": "r²SCAN", "program": "our DFT code", "known_error": "These runs use's own PAW data, which differ from the ground state's."}, "notes": ["The gradients are for atoms at rest. Vzz is the tensor's principal value of largest size. A coupling is the size of eQVzz/h, for the isotope's tabulated quadrupole moment Q (Stone, IAEA, INDC(NDS)-0833, 2021). A site's number counts its element's sites in the structure's order.", "Spin–orbit coupling is left out, which can move the gradients at and beside Au. In our tests it moved some heavy elements' by next to nothing, and Bi's in Bi₂Se₃ by over half."], "caution": "Some of these results are doubtful; see the notes after them.", "structure": {"cell": {"a": 3.937, "c": 11.761}, "sites": [["Pd", "1a", 0, 0, 0], ["Pd", "2e", 0, 0.5, 0.5], ["Pd", "2g", 0, 0, 0.3288], ["Pd", "4i", 0, 0.5, 0.1584], ["Au", "2h", 0.5, 0.5, 0.3297], ["Zn", "1c", 0.5, 0.5, 0]], "relaxed_in": "r²SCAN", "starting_structure": "a calculated one from the Alexandria database"}, "values": {"sites": {"Pd1": {"Vzz_1e21_V_per_m2": null}, "Pd2": {"Vzz_1e21_V_per_m2": 2.6, "asymmetry": 0.6, "isotope": "105Pd", "quadrupole_coupling_size_MHz": 41.5, "highest_NQR_line_MHz": 11.7}, "Pd3": {"Vzz_1e21_V_per_m2": 2.93, "asymmetry": 0.0, "isotope": "105Pd", "quadrupole_coupling_size_MHz": 46.8, "highest_NQR_line_MHz": 14.0}, "Pd4": {"Vzz_1e21_V_per_m2": -1.22, "asymmetry": 0.09, "isotope": "105Pd", "quadrupole_coupling_size_MHz": 19.5, "highest_NQR_line_MHz": 5.83}, "Au": {"Vzz_1e21_V_per_m2": 0.57, "asymmetry": 0.0, "Vzz_axis": "along c", "isotope": "197Au", "quadrupole_coupling_size_MHz": 7.49, "highest_NQR_line_MHz": 3.74}, "Zn": {"Vzz_1e21_V_per_m2": -0.32, "asymmetry": 0.0, "isotope": "67Zn", "quadrupole_coupling_size_MHz": 0.944, "highest_NQR_line_MHz": 0.283}}}, "ground_state": {"method": "r²SCAN", "program": "our DFT code", "energy_above_hull_meV_per_atom": 7, "magnetic_order": "none"}, "notes_on_the_results": {"notes": ["In 10²¹ V/m², Vzz comes out as −0.07 (asymmetry 0.00) at Pd1. That isn't given as a value, since it changes much with the k-points.", "At Au, a coarser mesh of k-points changes the gradient by 7%.", "By Löwdin's projections in our DFT code, Au's d orbitals hold 9.71 electrons, and dxy + dx²−y² − (dxz + dyz)/2 − dz² is 0.00, with z along the axis of Vzz. These counts move charge from anions to cations, so they compare only between sites with like neighbours, and to about 0.03 electron. A positive imbalance makes Vzz more positive, but uneven p orbitals, which aren't counted, often outweigh it.", "The gradient at Pd2, Pd3 and Pd4 is what is left of large parts that cancel. In our repeats of gradients over 0.3 × 10²¹ V/m² that passed our other checks, our DFT code's and VASP's sizes differed by over a quarter at 3 of 36 sites of Pd.", "The gradient at Au is less sure than the known error says. Those of linear gold(I) were 11 to 38% too small, and those of square-planar gold(III) up to 1.9 mm/s off, most of all where the measured one is near zero.", "At Pd2, Pd3, Pd4 and Zn, a coarser mesh of k-points may change the gradient by up to a quarter, or by 0.04 × 10²¹ V/m² where it is small."]}, "run_times": {"this_property": ["Our DFT code, r²SCAN single point with electric field gradients (12 atoms, 1,014 k-points): 30 s on 4 vCPUs (AMD EPYC).", "Our DFT code, r²SCAN single point with electric field gradients on a coarser k-mesh as a check (12 atoms, 486 k-points): 18 s on 4 vCPUs (Intel Xeon).", "Our DFT code, r²SCAN single point (12 atoms, 486 k-points): 29 s on 4 vCPUs (AMD EPYC).", "Together these used 5.1 vCPU-minutes."]}}